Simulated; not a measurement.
{"fragment": "CH2NCCH", "formula": "C3H3N", "face": "NiSi(111)", "about": "Part of a network of reactions for the thermal atomic layer deposition of NiSi on itself. The slab was cut from the crystal at rev-vdW-DF2's lattice (a = 5.156, b = 3.364, c = 5.600 Å), and is 8.2 Å thick, with its lowest 57% of atoms held and Ni and Si outermost. In rev-vdW-DF2 it had the lowest surface energy, by only 1 to 3%, of 39 endings of 9 low-index faces that aren't polar, each in its smallest cell, at chemical potentials midway between those of the film's equilibria with its two neighbouring solids. In rev-vdW-DF2's tests of this slab with Cl, CO and an adatom, a finer k-mesh than the energies' moved an energy of adsorption by up to 0.01 eV (0.8%), a wider cell (where the site was the same) by 0.009 eV (0.7%), and more held layers by 0.03 eV (2.3%), where the percentages are of those energies' mean size.", "method": "Plane-wave PAW DFT. rev-vdW-DF2 made the structures and vibrations, from starts that learned potentials proposed, and r²SCAN+rVV10, optB88-vdW and RPBE are single points on those structures. optB88-vdW is close kin to rev-vdW-DF2, so their agreement shows little, and RPBE has no dispersion, so it binds large fragments too weakly. A star marks what is adsorbed. Each fragment is alone in its cell on a clean face, where a film that grows is crowded and rough. Energies are electronic, with no zero-point energy unless they say so. The slab is Ni42Si48, with its lowest 51 atoms held, in a cell of 1.16 nm² by 25 Å, with a dipole correction. Its k-mesh is 2×2 shifted for structures and 3×3 shifted for energies, which are extrapolated from a Gaussian smearing of 0.2 eV. Each energy had a search for lower electronic states. rev-vdW-DF2's also tested for a magnet, and the other methods have spin only where it found one. Free molecules and solids were relaxed in rev-vdW-DF2 too, in cells and meshes of their own, and each method has one cutoff for them and the slab. Atoms count as bonded within 1.22 times the sum of their covalent radii plus 0.1 Å, and hollows of different stacking aren't told apart. Wavenumbers are with the slab held still, so by the reduced mass the stretch of a bond to one of its atoms is too low, by up to about half where that atom is much the lighter.", "search": "The learned potential PET-MAD relaxed 112 starts, which were made by docking it at random sites. It then tried 64 changes to the lowest. Another learned potential relaxed 144 more starts. DFT relaxed 5 of the proposed structures.", "known_errors": ["Against 9 binding energies of H, O and small molecules on Ru, Rh and Ir, derived from measurements, the mean absolute error was 0.33 eV (29% of the mean size) in rev-vdW-DF2, 0.49 (43%) in r²SCAN+rVV10, 0.33 (29%) in optB88-vdW and 0.29 (25%) in RPBE. In rev-vdW-DF2, all of them were too strong. RPBE's error is mostly that of NH₃ and two alkanes, which it binds too weakly or not at all. In rev-vdW-DF2, 7 differences between them of over 0.2 eV (0.61 on average) were 25% off, and 100% had the right sign. So rev-vdW-DF2 missed our pass mark (0.2 eV and 25%, with differences under 50% off and 85% right in sign). Trends between faces are barely tested. No measured case had a halogen, a precursor or a large ligand, or was on Mo or a compound.", "A random 75 early fragments were searched again, about three times as hard and from another seed. In rev-vdW-DF2 that found a state over 0.1 eV lower (3% of a mean formation energy) in 6 of them, by at most 0.8 eV. The larger ones among them had had about 50 to 65 starts on PET-MAD, where later ones have 112."], "first_starts_that_became_something_else_on_PET-MAD": {"CH2NCHC*": 1}, "adsorption_energy_eV": {"reaction": "CH2NCCH(g) → CH2NCCH*", "rev-vdW-DF2": -3.74, "r²SCAN+rVV10": -4.25, "optB88-vdW": -3.62, "RPBE": -2.56, "range": "1.69 eV, 48% of their mean size (0.63 eV without RPBE)", "signs": "agree"}, "formation_energy_eV": {"reaction": "3 CH4(g) + NH3(g) → CH2NCCH* + 6 H2(g)", "rev-vdW-DF2": 3.5, "r²SCAN+rVV10": 3.78, "optB88-vdW": 3.5, "RPBE": 4.91, "range": "1.41 eV, 36% of their mean size (0.28 eV without RPBE)", "signs": "agree"}, "desorption": {"about": "Whole, by detailed balance with an ideal gas, assuming that every collision sticks with no barrier, on 15 sites a nm². It may react sooner. The adsorbate's atoms vibrate harmonically on a rigid slab, with imaginary modes and those under 50 cm⁻¹ raised to that, which understates the entropy of what is loosely bound.", "°C": [200, 300, 400], "rev-vdW-DF2_zero_point_change_on_adsorbing_eV": 0.09, "free_energy_of_adsorption_at_10_Pa_eV": {"rev-vdW-DF2": [-2.2, -1.88, -1.57], "r²SCAN+rVV10": [-2.7, -2.38, -2.07], "optB88-vdW": [-2.08, -1.76, -1.45], "RPBE": [-1.01, -0.7, -0.38]}, "log10_rate_constant_per_s": {"rev-vdW-DF2": [-19.4, -12.5, -7.8], "r²SCAN+rVV10": [-24.7, -16.9, -11.5], "optB88-vdW": [-18.1, -11.5, -6.9], "RPBE": [-6.8, -2.1, 1.1], "range": [17.9, 14.8, 12.6], "range_without_RPBE": [6.6, 5.4, 4.6]}}, "in_rev-vdW-DF2": {"bonded": "C to 1 Ni and 1 Si; C to 2 Si; N to 1 Si; C to 1 Si", "bonds_to_the_slab_Å": {"C1–Si(s)": [1.89], "C1–Ni(s)": [2.21], "C3–Si(s)": [1.89, 2.37], "N4–Si(s)": [1.84], "C5–Si(s)": [1.97]}, "own_bonds_Å": {"C1–H2": 1.1, "C1–C3": 1.41, "C3–N4": 1.41, "N4–C5": 1.46, "C5–H6": 1.1, "C5–H7": 1.1}, "bader_charge_e": -2.58, "bader_charges_e": {"C1": -0.81, "H2": 0.06, "C3": -0.35, "N4": -1.31, "C5": -0.26, "H6": 0.04, "H7": 0.04}, "work_function_eV": {"clean": 4.92, "with_it": 4.6}, "d_band_centre_of_the_bonded_atoms_when_clean_eV": -1.9, "largest_move_of_a_slab_atom_Å": 0.71, "wavenumbers_cm-1": "202 255 304 372 419 470 513 540 664 700 718 903 1044 1127 1150 1200 1287 1396 2941 2953 3006", "poses_and_their_eV_above_it_on_the_structures_mesh": [["C to 1 Ni and 1 Si; C to 2 Si; N to 1 Si; C to 1 Si", 0.0], ["C to 1 Ni and 1 Si (×2); N to 1 Si; C to 1 Si", 0.06], ["C to 2 Si; C to 1 Ni and 1 Si; N to 1 Ni; C to 1 Si", 0.12], ["C to 1 Ni and 1 Si (×2); N to 1 Si; C to 1 Si", 0.46], ["C to 1 Ni and 1 Si; C to 1 Si (×2); N to 1 Si", 0.48]], "structure_Å": "C1 0.00 0.00 0.89; H2 -0.66 0.37 1.69; C3 1.33 0.47 0.90; N4 1.56 1.81 1.27; C5 2.89 2.27 1.66; H6 3.37 1.55 2.34; H7 2.78 3.24 2.17; Si(s) -0.43 -1.40 -0.30; Ni(s) -1.28 1.15 -0.50; Si(s) 0.92 2.46 -0.33; Si(s) 2.54 -0.32 -0.32; Si(s) 3.95 2.55 0.02"}, "run_times": ["a search for a fragment's poses with the learned potential PET-MAD (97 atoms): 501 s on 16 vCPUs (AMD EPYC).", "relaxations with a learned potential, and not DFT (97 atoms): 24 s on one shared H100.", "rev-vdW-DF2 relaxation of a slab, 6 runs (90 to 97 atoms): 40 to 144 s each on 16 vCPUs (AMD EPYC, Intel Xeon).", "rev-vdW-DF2 single point on a slab, with a search for lower electronic states, 4 runs (90 to 97 atoms): 27 to 722 s each on 16 vCPUs (AMD EPYC, Intel Xeon).", "r²SCAN+rVV10 single point on a slab, with a search for lower electronic states, 2 runs (90 to 97 atoms): 126 to 136 s each on 16 vCPUs (AMD EPYC).", "optB88-vdW single point on a slab, with a search for lower electronic states, 2 runs (90 to 97 atoms): 41 to 44 s each on 16 vCPUs (AMD EPYC).", "RPBE single point on a slab, with a search for lower electronic states, 2 runs (90 to 97 atoms): 29 to 127 s each on 16 vCPUs (AMD EPYC, Intel Xeon).", "rev-vdW-DF2 force constants of an adsorbate by finite differences in the DFT code, 2 runs (97 atoms): 585 to 1,148 s each on 16 vCPUs (Intel Xeon)."]}